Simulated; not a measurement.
{"material": "amorphous SiO₂/largely crystalline HfO₂ with an oxide layer of 75% Ta and 25% V", "family": "dipole layers between amorphous silica and largely crystalline hafnia", "design": {"dopant": "Ta", "codopant": "V", "share": 25}, "added_cations_1e14_per_cm2": {"Ta": 5.44, "V": 1.81}, "method": "Learned potentials made this structure. NEP89 quenched the two films, and PET-MAD relaxed them, and then, with every mass set to 25 u, melted the middle of the stack at 5000 K, held it at 3200 K for 4.5 ps, cooled it to 1400 K in 9 ps and then to 100 K, and relaxed it. r²SCAN at 500 eV (PAW, Γ point, dipole correction) then relaxed it for up to 12 steps, towards 0.12 eV/Å. Atoms tagged 0 stayed where the potentials put them, and those tagged 2 moved as one body. The undoped stacks' and crystalline oxides' values were calculated beforehand in the DFT code, with the same PAW files. A threshold shift is the vacuum step of a blank, which is the same stack with a layer of HfO₂, less this stack's.", "check_against_measurements": "This method missed its check: for six elements, differences between mean shifts were 0.32 V off, where 0.25 was allowed and predicting no change gives 0.44. That supports a large change's direction, and not its size. The other quantities are unchecked. No measured shift was compared for V.", "limits": "There is no silicon channel, gate metal or fixed charge, and the layer was put at the interface by hand. The potentials have no explicit long-range electrostatics. PET-MAD's energies favour large dipoles more than r²SCAN's do, so it probably exaggerates differences between layers. The slab's free faces can set its gap. The melt's height is fixed by an assumed volume for each oxide, which the added thickness mostly repeats.", "note": "This is one small glass. Its step scatters from glass to glass by 0.6 to 1.2 V, depending on the layer, so only the mean of many is a prediction. A state's shares are as the DFT code divides it among the atoms, and another division would give other shares.", "zero_of_the_shifts": "The blank only adds HfO₂ to HfO₂, which should shift nothing, yet its vacuum step lies 0.26 ± 0.05 V from that of the stack with no layer, for an unknown cause. So the zero of these shifts is unsure by about that much, and those from the blank were mostly more negative than the measured ones. This layer's mean shift is negative from the blank and positive from the stack with no layer, so the calculation doesn't show which way it moves a threshold.", "threshold_shift_of_all_cells_V": {"mean": -0.199, "standard_error": 0.051, "cells": 126, "mean_from_the_stack_with_no_layer": 0.058}, "r2SCAN": {"vacuum_step_hafnia_less_silica_eV": -0.742, "slab_gap_eV": 2.537, "highest_filled_state_shares": {"Si": 0.0, "O": 0.95, "Hf": 0.05, "Ta": 0.0, "V": 0.0}, "lowest_empty_state_shares": {"Si": 0.0, "O": 0.22, "Hf": 0.02, "Ta": 0.0, "V": 0.76}, "threshold_shift_V": -1.036, "largest_force_left_eV_per_angstrom": 0.397, "dopants": {"Ta": {"effective_coordination_number": 4.76, "oxygen_bond_angstrom": 1.921, "share_of_its_oxygens_on_Si": 0.36, "share_of_its_oxygens_on_Hf": 0.48}, "V": {"effective_coordination_number": 3.24, "oxygen_bond_angstrom": 1.713, "share_of_its_oxygens_on_Si": 0.25, "share_of_its_oxygens_on_Hf": 0.38}}, "Si_O_Si_bridges": 42, "oxygens_on_one_Si": 12, "O_O_bonds": 0}, "structure_from_the_learned_potentials": {"cell_angstrom": [10.5, 10.5, 30.0], "elements": "Si O O Si O O O O O O O O O O Si O O O O Si O Si O Si O O O Si O O Si O Si Si O O O O O Si O O Si Si Si Si Si O O O O O O Si Si O O O Si Si Si Si O O O O O O Si Si O O O O O Hf O O Hf Hf O O O Hf Hf O Hf O Hf O O Hf O O O O O O O O O O Hf Hf O Hf O Hf Hf Hf O O Hf O O O O O O O O Hf O O O O O O Hf O O Hf O Hf Hf O Hf O Hf Hf Hf O O O O O O O O Ta O V O Ta O Ta O O O Ta Ta O V O O O O O O O O Ta", "tags": "0110000011001011011111110101001001100110111010111110011011000011000001101222211212122212221112222212212111211111211122111211212112221111222121221111111111111111111111111111", "positions_angstrom": [[5.218, 5.362, 8.043], [0.163, 7.969, 13.566], [9.328, 3.356, 9.29], [4.324, 3.213, 6.154], [1.137, 1.319, 5.97], [6.629, 0.207, 6.172], [0.399, 10.289, 8.124], [4.559, 6.758, 7.484], [3.753, 2.882, 9.771], [3.471, 4.65, 12.72], [2.836, 3.386, 5.512], [2.194, 7.564, 6.7], [1.059, 8.06, 9.706], [7.838, 1.337, 8.289], [2.41, 3.712, 9.197], [10.426, 5.754, 9.969], [4.456, 1.588, 6.283], [9.122, 9.279, 9.864], [2.306, 9.421, 13.244], [6.889, 1.18, 17.541], [5.376, 5.344, 9.634], [4.31, 9.886, 9.442], [3.326, 0.378, 10.271], [6.647, 4.79, 10.491], [0.028, 6.51, 5.551], [10.292, 10.014, 12.019], [10.154, 7.907, 7.705], [1.375, 6.454, 9.85], [5.563, 3.87, 5.278], [4.366, 4.037, 7.576], [2.051, 4.808, 11.922], [4.326, 9.26, 6.331], [7.028, 4.199, 5.98], [9.288, 4.975, 9.164], [2.117, 6.305, 11.277], [3.38, 8.829, 8.696], [7.637, 2.713, 6.188], [5.388, 9.166, 10.417], [4.491, 1.814, 14.969], [1.472, 2.885, 6.248], [8.622, 6.754, 18.726], [7.498, 9.864, 11.872], [5.914, 10.125, 11.629], [0.607, 7.782, 6.381], [0.674, 9.515, 13.296], [0.201, 0.11, 6.502], [8.92, 10.235, 11.174], [7.948, 5.543, 9.892], [1.764, 6.244, 15.327], [5.836, 0.127, 16.753], [5.568, 1.17, 11.166], [1.792, 2.91, 7.84], [9.182, 0.542, 6.191], [3.819, 8.884, 13.623], [8.165, 2.267, 9.605], [9.522, 5.233, 7.601], [6.932, 3.204, 10.189], [1.682, 3.747, 10.72], [10.381, 8.952, 8.937], [7.81, 1.194, 6.688], [5.103, 0.162, 6.724], [3.623, 8.076, 7.27], [2.263, 5.379, 8.875], [8.764, 1.281, 10.732], [5.194, 0.178, 8.332], [0.514, 9.245, 5.667], [6.644, 5.122, 7.275], [0.252, 3.848, 5.775], [9.777, 5.136, 6.014], [4.016, 1.72, 10.908], [9.655, 1.86, 19.706], [8.309, 4.967, 5.292], [1.801, 1.927, 19.384], [5.426, 8.378, 22.898], [5.428, 5.659, 22.713], [1.93, 6.914, 24.295], [1.929, 5.66, 22.713], [6.268, 5.213, 12.033], [8.877, 5.585, 20.562], [5.424, 1.658, 24.286], [7.096, 9.804, 21.065], [3.675, 0.365, 24.651], [3.597, 6.916, 20.954], [7.176, 9.496, 23.183], [0.177, 4.251, 23.201], [1.924, 3.133, 22.904], [3.742, 8.187, 19.482], [7.173, 2.805, 24.721], [8.923, 1.658, 24.289], [8.926, 3.136, 22.908], [8.938, 9.247, 19.251], [3.599, 3.012, 19.403], [7.085, 0.997, 19.168], [7.176, 8.06, 24.717], [1.92, 0.41, 22.7], [8.93, 5.664, 22.719], [8.923, 0.411, 22.7], [1.928, 8.38, 22.897], [4.562, 1.302, 18.695], [0.174, 2.805, 24.722], [5.425, 0.407, 22.699], [5.238, 4.257, 19.014], [3.676, 4.248, 23.193], [2.062, 0.379, 20.603], [0.193, 4.494, 21.083], [5.491, 5.618, 20.581], [3.678, 8.062, 24.716], [1.847, 5.736, 20.627], [5.419, 4.388, 16.976], [0.277, 2.978, 18.545], [4.96, 4.436, 14.73], [3.606, 4.406, 21.017], [5.427, 6.912, 24.296], [5.367, 9.367, 19.161], [0.21, 6.867, 17.401], [7.291, 5.191, 16.86], [7.173, 0.364, 24.656], [3.68, 5.617, 24.668], [3.796, 1.686, 20.954], [7.217, 6.931, 20.788], [1.92, 4.428, 18.901], [3.677, 9.496, 23.179], [7.208, 4.457, 21.063], [2.235, 6.923, 18.736], [7.177, 5.617, 24.673], [3.715, 5.596, 16.934], [8.927, 8.383, 22.905], [0.211, 10.001, 21.031], [8.869, 0.309, 20.515], [5.427, 3.132, 22.902], [0.184, 5.617, 24.676], [1.923, 1.658, 24.288], [9.208, 4.372, 18.805], [5.386, 0.436, 20.423], [7.08, 8.208, 19.233], [4.327, 8.93, 15.15], [0.178, 9.498, 23.181], [0.172, 0.363, 24.657], [8.929, 6.915, 24.302], [0.238, 8.309, 18.889], [7.176, 4.25, 23.198], [3.718, 9.654, 21.029], [3.674, 2.806, 24.717], [0.181, 8.061, 24.715], [0.328, 4.444, 16.922], [0.373, 1.768, 16.934], [0.179, 6.971, 20.448], [6.982, 8.149, 17.186], [6.328, 2.597, 17.029], [0.319, 6.229, 14.229], [3.468, 2.086, 12.381], [4.229, 1.323, 16.791], [2.97, 0.393, 16.709], [5.147, 5.87, 13.465], [1.98, 9.385, 19.191], [1.894, 5.677, 17.254], [6.165, 6.998, 14.513], [0.756, 4.906, 12.953], [8.32, 0.899, 16.846], [9.078, 5.572, 17.272], [6.294, 8.818, 15.623], [3.944, 7.312, 13.115], [3.696, 2.96, 13.953], [0.227, 0.034, 14.467], [2.275, 3.108, 14.612], [7.701, 9.554, 14.851], [4.992, 9.76, 12.893], [0.031, 9.446, 17.133], [9.338, 5.871, 15.229], [3.682, 3.008, 17.215], [5.343, 6.919, 19.036], [9.991, 0.356, 16.191]]}, "structure_after_r2SCAN": {"cell_angstrom": [10.5, 10.5, 30.0], "elements": "Si O O Si O O O O O O O O O O Si O O O O Si O Si O Si O O O Si O O Si O Si Si O O O O O Si O O Si Si Si Si Si O O O O O O Si Si O O O Si Si Si Si O O O O O O Si Si O O O O O Hf O O Hf Hf O O O Hf Hf O Hf O Hf O O Hf O O O O O O O O O O Hf Hf O Hf O Hf Hf Hf O O Hf O O O O O O O O Hf O O O O O O Hf O O Hf O Hf Hf O Hf O Hf Hf Hf O O O O O O O O Ta O V O Ta O Ta O O O Ta Ta O V O O O O O O O O Ta", "tags": "0110000011001011011111110101001001100110111010111110011011000011000001101222211212122212221112222212212111211111211122111211212112221111222121221111111111111111111111111111", "positions_angstrom": [[5.218, 5.362, 8.043], [0.008, 7.7, 13.39], [9.317, 3.345, 9.29], [4.324, 3.213, 6.154], [1.137, 1.319, 5.97], [6.629, 0.207, 6.172], [0.399, 10.289, 8.124], [4.559, 6.758, 7.484], [3.704, 2.893, 9.823], [3.33, 4.51, 12.678], [2.836, 3.386, 5.512], [2.194, 7.564, 6.7], [1.052, 8.058, 9.716], [7.838, 1.337, 8.289], [2.367, 3.706, 9.205], [10.358, 5.789, 9.955], [4.456, 1.588, 6.283], [9.086, 9.264, 9.831], [2.216, 9.18, 13.204], [6.559, 0.771, 17.547], [5.356, 5.316, 9.63], [4.299, 9.895, 9.432], [3.278, 0.368, 10.225], [6.604, 4.701, 10.474], [0.028, 6.51, 5.551], [10.25, 9.906, 11.998], [10.154, 7.907, 7.705], [1.327, 6.442, 9.871], [5.563, 3.87, 5.278], [4.366, 4.037, 7.576], [1.902, 4.706, 11.907], [4.326, 9.26, 6.331], [7.028, 4.199, 5.98], [9.254, 4.963, 9.16], [1.99, 6.23, 11.324], [3.38, 8.829, 8.696], [7.637, 2.713, 6.188], [5.37, 9.195, 10.421], [4.245, 1.55, 14.89], [1.472, 2.885, 6.248], [8.067, 6.076, 18.634], [7.45, 9.882, 11.893], [5.847, 10.108, 11.682], [0.607, 7.782, 6.381], [0.573, 9.244, 13.25], [0.201, 0.11, 6.502], [8.885, 10.194, 11.166], [7.905, 5.48, 9.91], [1.339, 6.004, 15.349], [5.613, -0.291, 16.645], [5.44, 1.164, 11.317], [1.792, 2.91, 7.84], [9.182, 0.542, 6.191], [3.737, 8.659, 13.557], [8.174, 2.24, 9.604], [9.522, 5.233, 7.601], [6.897, 3.125, 10.156], [1.55, 3.695, 10.66], [10.381, 8.952, 8.937], [7.81, 1.194, 6.688], [5.103, 0.162, 6.724], [3.623, 8.076, 7.27], [2.234, 5.378, 8.9], [8.771, 1.249, 10.73], [5.194, 0.178, 8.332], [0.514, 9.245, 5.667], [6.644, 5.122, 7.275], [0.252, 3.848, 5.775], [9.777, 5.136, 6.014], [3.897, 1.694, 10.944], [9.294, 1.21, 19.646], [8.309, 4.967, 5.292], [1.372, 1.304, 19.239], [4.968, 7.672, 22.754], [4.969, 4.953, 22.569], [1.471, 6.207, 24.151], [1.47, 4.954, 22.569], [6.199, 5.026, 12.024], [8.421, 4.893, 20.413], [4.966, 0.952, 24.142], [6.635, 9.11, 20.914], [3.216, -0.341, 24.507], [3.178, 6.253, 20.819], [6.717, 8.789, 23.039], [-0.282, 3.544, 23.057], [1.465, 2.427, 22.76], [3.314, 7.545, 19.361], [6.714, 2.099, 24.577], [8.464, 0.952, 24.145], [8.467, 2.43, 22.764], [8.461, 8.627, 19.125], [3.141, 2.389, 19.286], [6.649, 0.476, 19.177], [6.716, 7.353, 24.573], [1.461, -0.297, 22.556], [8.471, 4.958, 22.575], [8.464, -0.295, 22.556], [1.469, 7.674, 22.753], [4.158, 0.714, 18.557], [-0.285, 2.098, 24.578], [4.966, -0.299, 22.555], [4.775, 3.667, 18.932], [3.217, 3.542, 23.049], [1.615, -0.248, 20.46], [-0.269, 3.835, 20.943], [5.039, 4.989, 20.466], [3.219, 7.355, 24.572], [1.37, 5.081, 20.497], [5.012, 3.939, 16.936], [-0.173, 2.301, 18.352], [4.76, 4.196, 14.674], [3.125, 3.737, 20.896], [4.968, 6.205, 24.152], [4.922, 8.751, 19.014], [-0.278, 6.262, 17.424], [6.872, 4.676, 16.672], [6.714, -0.343, 24.512], [3.221, 4.91, 24.524], [3.332, 1.021, 20.822], [6.746, 6.277, 20.728], [1.441, 3.805, 18.768], [3.218, 8.79, 23.035], [6.758, 3.772, 20.913], [1.777, 6.314, 18.66], [6.718, 4.91, 24.529], [3.248, 5.026, 16.851], [8.468, 7.676, 22.761], [-0.232, 9.272, 20.838], [8.417, -0.314, 20.391], [4.968, 2.426, 22.758], [-0.274, 4.911, 24.532], [1.464, 0.952, 24.144], [8.779, 3.731, 18.622], [4.931, -0.203, 20.296], [6.636, 7.576, 19.204], [4.234, 8.609, 15.09], [-0.281, 8.792, 23.037], [-0.287, -0.343, 24.512], [8.47, 6.209, 24.158], [-0.184, 7.772, 18.863], [6.717, 3.544, 23.054], [3.262, 8.995, 20.896], [3.215, 2.099, 24.573], [-0.278, 7.355, 24.571], [-0.095, 3.886, 16.725], [-0.016, 1.128, 16.788], [-0.297, 6.316, 20.322], [6.566, 7.65, 17.088], [5.901, 2.145, 17.041], [-0.011, 5.982, 14.15], [3.196, 1.972, 12.364], [3.9, 0.874, 16.667], [2.678, -0.086, 16.452], [5.021, 5.641, 13.413], [1.591, 8.794, 19.033], [1.421, 5.108, 17.16], [6.08, 6.788, 14.413], [0.595, 4.695, 12.901], [8.05, 0.621, 17.01], [8.662, 5.0, 17.136], [6.164, 8.515, 15.578], [3.889, 7.117, 13.002], [3.505, 2.799, 13.954], [0.062, -0.41, 14.507], [2.114, 3.044, 14.647], [7.776, 9.3, 15.099], [4.945, 9.587, 12.921], [-0.419, 8.828, 17.068], [9.002, 5.526, 15.117], [3.25, 2.473, 17.124], [4.934, 6.287, 18.891], [9.488, -0.3, 16.084]]}, "run_times": ["melt and quench of 2 cells with the learned potential PET-MAD, 64 runs (172 atoms): 2,149 to 5,078 s each on 4 vCPUs (AMD EPYC, Intel Xeon).", "r²SCAN relaxation, 128 runs (172 atoms): 144 to 738 s each on 16 vCPUs (AMD EPYC, Intel Xeon).", "HSE06 single point, 4 runs (172 atoms): 580 to 1,245 s each on 16 vCPUs (AMD EPYC, Intel Xeon)."]}